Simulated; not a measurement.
{"formula": "(VO)2(C2O4)(OH)2·2H2O", "space_group": "P-1", "property": "relaxed structure and formation energy", "method": {"name": "r²SCAN+U+rVV10 (U = 1 eV on V)", "program": "dft", "known_error": "On molecular and organic crystals with hydrogen in our tests, none with a Hubbard U, it put 14 formation energies 0.1 eV per atom below their measured enthalpies, and made volumes 5% too small, on average. Its competing phases and elements may have used any of our builds. Put on one zero, their energies agreed within 0.13 meV per atom in nine of ten, but about one magnetic run in fifty ended in another state."}, "notes": ["A learned potential took the relaxation's first steps, and DFT finished it. No distortion of lower symmetry was looked for, except any that an order of spins or orbitals brings, so the crystal may be unstable against one.", "The hull is built from a list of measured and predicted phases of these elements, in the same method. Most of those were relaxed by a learned potential and then loosely by DFT, which in a few left the potential's cell as it was.", "The formula unit of a net moment is VH₃CO₅.", "The energies of the metals with a U, and of O₂, F₂ and Cl₂, each have a shift that is fitted to measured formation enthalpies.", "The formation energy leaves out zero-point energy, which matters with so much hydrogen.", "A label such as H1 counts that element's sites, in the structure's order.", "The formation energy is relative to V's fitted energy, H₂ molecules, graphite and O₂'s fitted energy.", "Our list of phases has no other structure of this formula, so none was compared.", "Its gap is called direct or indirect in the zone of the magnetic cell, which is twice as large as the crystal's primitive cell and folds its bands.", "In our tests on six oxides and oxyhalides of Ti or V with one d electron, the gap in r²SCAN with a U was 0.1 to 0.7 eV too narrow in three, but about 0.8 too wide in the three whose measured gaps are only 0.1 to 0.2 eV.", "r²SCAN+U+rVV10 can choose the wrong magnetic order, or give one to a crystal that really has none.", "A U can give moments to a compound with one d electron that really has none, as it does the metal SrVO₃, and VO₂, whose ions really pair."], "caution": "Some of these results are doubtful; see the notes after them.", "values": {"formation_energy_eV_per_atom": -1.531, "energy_above_hull_meV_per_atom": 37, "band_gap_eV": 2.46, "gap_is_direct": false, "least_direct_gap_eV": 2.49, "density_g_per_cm3": 2.66, "volume_Å3_per_atom": 9.11, "magnetic_order": "antiferromagnetic", "kind_of_order_is_decided_in_this_method": false, "net_moment_μB_per_formula_unit": 0.0, "dimensions_of_bonding": 1, "is_polar": false, "nearest_neighbours_Å": {"H–O": 0.98, "C–O": 1.25, "V–O": 1.6}, "neighbours": {"V": "6 O (1 at 1.60 and 5 at 1.98 to 2.25 Å) [VO₆ octahedron, uneven bonds, angles 76 to 102°]", "H1 and H3": "1 O at 0.99 Å, facing 1 O at 1.64 to 1.68 Å (O–H···O 175 to 178°)", "H2": "1 O at 0.98 Å, facing 1 O at 1.78 Å (O–H···O 159°)", "C": "2 O at 1.25 and 1.26 Å (127° apart) and 1 C at 1.52 Å", "O1": "1 H at 0.98 Å and 2 V at 1.98 and 2.01 Å (V–O–V 101°)", "O2 and O5": "1 C at 1.25 to 1.26 Å and 1 V at 2.03 to 2.25 Å (C–O–V 112 to 119°)", "O3": "1 V at 1.60 Å", "O4": "2 H at 0.99 Å (107° apart) and 1 V at 2.04 Å"}, "shortest_distances_of_other_pairs_Å": {"V–V": 3.08}, "lowest_mixture_of_other_formulas": [{"formula": "V(OH)3", "space_group": "R-3", "share_of_atoms": 0.7, "formation_energy_eV_per_atom": -1.631, "structure_is_by_analogy": true}, {"formula": "CO2", "space_group": "Pa-3", "share_of_atoms": 0.3, "formation_energy_eV_per_atom": -1.419, "structure_is_from": "the Materials Project"}], "energy_above_that_mixture_meV_per_atom": 37}, "structure": {"cell": {"a": 5.114, "b": 5.582, "c": 7.134, "alpha": 76.1, "beta": 69.3, "gamma": 76.23}, "sites": [["V", "2i", 0.0584, 0.2089, 0.3122], ["H", "2i", 0.1666, 0.6378, 0.2936], ["H", "2i", 0.2351, 0.125, 0.6317], ["H", "2i", 0.4642, 0.4544, 0.2744], ["C", "2i", 0.4034, 0.0557, 0.9343], ["O", "2i", 0.064, 0.1283, 0.5972], ["O", "2i", 0.1649, 0.1743, 0.017], ["O", "2i", 0.241, 0.6101, 0.6668], ["O", "2i", 0.2898, 0.4902, 0.2343], ["O", "2i", 0.5024, 0.0187, 0.7537]], "relaxed_in": "r²SCAN+U+rVV10 (U = 1 eV on V)", "before_relaxation": {"source": "a calculated one from the Materials Cloud three-dimensional crystals database, as copied in the data set Massive Atomic Diversity", "space_group": "P-1", "cell": {"a": 5.11, "b": 5.667, "c": 7.073, "alpha": 76.92, "beta": 70.47, "gamma": 74.99}, "sites": [["V", "2i", 0.0582, 0.2029, 0.3154], ["H", "2i", 0.1534, 0.6315, 0.3044], ["H", "2i", 0.2356, 0.112, 0.642], ["H", "2i", 0.46, 0.44, 0.2874], ["C", "2i", 0.4014, 0.0574, 0.9361], ["O", "2i", 0.0596, 0.1255, 0.6014], ["O", "2i", 0.1607, 0.175, 0.0228], ["O", "2i", 0.2465, 0.62, 0.669], ["O", "2i", 0.2757, 0.4747, 0.2518], ["O", "2i", 0.4956, 0.0255, 0.7515]]}}, "notes_on_the_results": {"notes": ["Through its 6 O, V shares an edge with 1 V. That count leaves out C.", "The strongest bonds, judged by their lengths, form chains, and the shortest contact between those is H–O at 1.64 Å. Between atoms other than H it is O–O at 2.63 Å.", "The magnetic order is undecided, since the lowest states are too close to rank with confidence.", "The gap depends on the order: in r²SCAN+U+rVV10 and on the same k-points, another state, with a net moment of 1.0 μB per formula unit, has a gap that is 0.11 eV narrower.", "Occupations of the d shells' natural orbitals, out of 1 for each spin, with U = 1 eV on V: V, majority 0.98, 0.37, 0.31, 0.28, 0.23 and minority 0.32, 0.23, 0.22, 0.21, 0.07.", "The electrons with a U may settle in several states, and this is the lowest that a search found in this cell."]}, "run_times": {"relaxation_and_ground_state": ["The learned potential PET-OMat, first guess at the structure, which DFT may not use (20 atoms): 12 s on 4 vCPUs (AMD EPYC).", "r²SCAN+U+rVV10 single point, 26 runs: from 7 s (40 atoms, 18 k-points, spin-polarised, light settings) to 16 s (80 atoms, 15 k-points, spin-polarised, light settings) on 16 vCPUs, summing to 4.3 min.", "r²SCAN+U+rVV10 search for the lowest filling of the orbitals (20 atoms, 18 k-points, spin-polarised, light settings): 17 s on 4 vCPUs (AMD EPYC).", "r²SCAN+U+rVV10 search for the lowest filling of the orbitals (40 atoms, 9 k-points, spin-polarised, light settings): 16 s on 16 vCPUs (AMD EPYC).", "r²SCAN+U+rVV10 relaxation, 5 runs (spin-polarised): from 13 s (20 atoms, 60 k-points, 2 steps) to 46 s (40 atoms, 140 k-points, 2 steps) on 16 vCPUs (AMD EPYC), summing to 2.2 min.", "r²SCAN+U+rVV10 single point with band energies, 2 runs (40 atoms, 140 k-points, spin-polarised): 38 s (bands at 38 k-points) and 56 s (bands at 112 k-points) on 16 vCPUs (AMD EPYC).", "Together these used 2.3 vCPU-hours."]}}